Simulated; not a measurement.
{"formula": "TlAuUS3", "space_group": "Cmcm", "property": "magnetic ground state among collinear orders", "method": {"name": "r²SCAN+rVV10", "program": "our DFT code", "known_error": "On compounds of Ce, Yb and the actinides in our tests, it told rightly whether a magnet has a net moment or is an antiferromagnet in 29 of 41, and gave moments to 30 of 43 that have no magnetic order. Its competing phases and elements may have used any of our builds. Put on one zero, their energies agreed within 0.13 meV per atom in nine of ten, but about one magnetic run in fifty ended in another state."}, "notes": ["The moments are spins alone, and a site's is that within a sphere whose radius is about 0.4 of its atom's shortest bond.", "A label such as S1 counts that element's sites, in the structure's order.", "The values with spin–orbit coupling rest on a further run, with no atom moved and the spins started along c. All the others leave it out. A small change in an actinide's spin doesn't show that the coupling matters little.", "A partly filled 5f shell has several states in r²SCAN, and a calculation can end in one that is up to 0.1 eV per atom above the lowest, with another gap and another ranking of the magnetic orders.", "The moments on uranium are the spins alone, without the orbital moment, which opposes the spin and is usually as large or larger. The real moments on uranium, and their order, may be quite different, or they may vanish.", "r²SCAN puts the filled 5f levels of uranium too high and the empty ones too low, so the real gap may be much wider than r²SCAN's.", "With spin–orbit coupling a gap in r²SCAN+rVV10 is usually too narrow, so it needn't be nearer the real one than the gap without."], "caution": "Some of these results are doubtful; see the notes after them.", "values": {"magnetic_order": "antiferromagnetic", "kind_of_order_is_decided_in_this_method": true, "net_moment_μB_per_formula_unit": 0.0, "site_moments_μB": {"U": [1.89, -1.89], "S1": [0.06, -0.06]}, "with_spin_orbit": {"sizes_of_spin_moments_μB": {"U": 1.77}}, "without_it_on_the_same_k_points": {"sizes_of_spin_moments_μB": {"U": 1.89}}}, "structure": {"cell": {"a": 4.127, "b": 13.951, "c": 10.338}, "sites": [["Tl", "4c", 0, 0.2747, 0.25], ["Au", "4c", 0, 0.5978, 0.25], ["U", "4a", 0, 0, 0], ["S", "4c", 0, 0.9452, 0.25], ["S", "8f", 0, 0.372, 0.5268]], "relaxed_in": "r²SCAN+rVV10", "starting_structure": "a calculated one from the Alexandria database"}, "ground_state": {"method": "r²SCAN+rVV10", "program": "our DFT code", "energy_above_hull_meV_per_atom": 19}, "repeats": [{"of": "relaxation and ground state", "report": ["VASP relaxed TlAuUS₃ again in r²SCAN+rVV10, from our DFT code's structure but with its own starting spins, with VASP's own PAW files and energies of the elements. Our DFT code's values are in brackets.", "It has space group Cmcm, with a = 4.033 Å (4.127 Å), b = 14.184 Å (13.951 Å), c = 10.340 Å (10.338 Å), and no atom shifted by more than 0.047 Å within the cell.", "Formation energy: −1.049 eV per atom (−1.045).", "Volume: 24.64 Å³ per atom (24.80).", "Gap: 0.48 eV (0.70).", "Net moment: 0.00 μB per formula unit (0.00).", "Largest site moment: 1.87 μB (1.89).", "Magnetism: antiferromagnetic, with no net moment. Spins are opposed in all of the U–U pairs at 4.03 Å and in none at 5.17 Å. The spins form alternating (110) layers, 3.9 Å apart. The pairs that S bridges at over 140° are U–S–U at 5.17 Å (148°), all parallel. The moments within atomic spheres, whose radii are about 0.4 of each atom's shortest bond and so grow with it, are U ±1.87, S1 ±0.07 μB.", "This is the lowest state found from ten collinear starts. On the structure relaxed from parallel spins, rougher runs with fewer k-points give the states these energies in meV per U, by the share of U–U pairs that are opposed: this order (all at 4.03 Å, none at 5.17 Å and half at 7.37 Å), −84; all at 4.03 Å, all at 5.17 Å and half at 7.37 Å, −78; all at 4.03 Å, half at 5.17 Å and half at 7.37 Å, −77; none at 4.03 Å, half at 5.17 Å and all at 7.37 Å, −72; parallel, 0. With the full k-points, this state lies 33 meV per U below parallel spins. Relaxing this state failed or led to another, so its structure is not its own minimum. The list leaves out further states, from −72 up. In the list, the states at −72 and 0 are metals.", "The fillings of the 5f orbitals in these states weren't compared, so some of the difference between them may not be a coupling of the spins. A test from parallel spins can end in the filling that they have here, and so can't rule that out.", "The list's differences are far larger than the final runs', so its states probably have other fillings of the orbitals, and those differences aren't couplings of the spins."], "run_times": {"this_calculation": ["VASP, r²SCAN+rVV10 single point, 3 runs (12 atoms, light settings): from 11 min (24 k-points, spin-polarised) to 27 min (96 k-points, spin-polarised) on 4 vCPUs, summing to 50 min.", "VASP, r²SCAN+rVV10 single point, 10 runs (spin-polarised): from 5.9 min (12 atoms, 96 k-points, light settings) to 97 min (24 atoms, 48 k-points, light settings) on 16 vCPUs, summing to 7.4 h.", "The learned potential PET-OMat, finite-difference Hessian to precondition DFT's relaxation, 3 runs: from 8 s to 10 s (both of those: 12 atoms) on 4 vCPUs (AMD EPYC), summing to 27 s.", "VASP, r²SCAN+rVV10 relaxation, 2 runs (12 atoms, spin-polarised): 59 min (80 k-points, 5 steps) and 3.2 h (160 k-points, 6 steps) on 16 vCPUs.", "VASP, r²SCAN+rVV10 relaxation, unfinished (24 atoms, 20 k-points, spin-polarised): 10 h on 32 vCPUs (AMD EPYC).", "VASP, r²SCAN+rVV10 relaxation, with its SCF unconverged (24 atoms, 20 k-points, spin-polarised): 3.1 h on 32 vCPUs (AMD EPYC).", "VASP, check of an input that wasn't run, unfinished: 2 s on 32 vCPUs (AMD EPYC).", "VASP, r²SCAN+rVV10 single point with band energies (24 atoms, 40 k-points, bands at 171 k-points, spin-polarised): 1.9 h on 32 vCPUs (AMD EPYC).", "Together these used 668 vCPU-hours."]}}], "notes_on_the_results": {"notes": ["By their coarse meshes of k-points, the list's energies can be several meV off.", "Spins are opposed in all of the U–U pairs at 4.13 Å and in none at 5.17 Å. The spins form alternating (110) layers, 4.0 Å apart. The pairs that S bridges at over 140° are U–S–U at 5.17 Å (147°), all parallel.", "This is the lowest state found from 11 collinear starts. The list's distances and energies, per U, are from rougher runs with fewer k-points, on the structure relaxed from parallel spins. With the two compared states relaxed and with the full k-points, this state lies 6.8 meV per U below parallel spins. The order that is lowest in the list has no final run to set against this one, so the pattern of the opposed spins is in doubt. The list leaves out further states, from +13.3 up. In the list, the states at 0.0 and 0 are metals.", "In its magnetic order, a distortion strains the crystal by up to 0.4% and shifts atoms by up to 0.04 Å, which is averaged out in the structure that is given."]}}